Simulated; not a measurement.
{"formula": "Na4OAt2", "space_group": "I4/mmm", "property": "spin–orbit splittings at the band edges", "method": {"name": "r²SCAN with spin–orbit coupling", "program": "dft", "known_error": "In our tests on 11 semiconductors with no atom heavier than tellurium, r²SCAN's split-off energies were typically 5% under the measured ones (in Carrier and Wei, arXiv:cond-mat/0403409), while its gaps are usually too narrow, and its spin splittings have had only one test against measurement (Sakano et al., arXiv:1205.3005)."}, "notes": ["The bands, and so the gap, were made self-consistent with spin–orbit coupling, with no atom moved.", "The crystal has an inversion, which with time reversal keeps every level twofold, so no band's spins are split.", "The remaining notes are on the crystal's structure and ground state.", "Nearly all the compounds of At from which the hull is built are copies of like elements' compounds, so a missing competing phase is likelier than usual.", "Spin–orbit coupling, left out unless a result names it, is strong in At. In our r²SCAN tests it raised four astatides' formation energies by 0.2 eV per At atom, lowered KAtF₄'s by as much, and narrowed the astatides' gaps by up to 0.9 eV.", "The gap in r²SCAN+rVV10 is typically 20 to 30% too narrow, by our tests.", "With spin–orbit coupling a gap in r²SCAN+rVV10 is usually too narrow, so it needn't be nearer the real one than the gap without."], "structure": {"cell": {"a": 4.677, "c": 16.244}, "sites": [["Na", "4c", 0, 0.5, 0], ["Na", "4e", 0, 0, 0.1386], ["O", "2a", 0, 0, 0], ["At", "4e", 0, 0, 0.3463]], "relaxed_in": "r²SCAN+rVV10", "starting_structure": "a guess, made by putting other elements into another crystal's structure, with its cell estimated from like compounds, by learned potentials and a fit to DFT's volumes"}, "values": {"r²SCAN_gap_without_the_coupling_eV": 2.41, "r²SCAN_gap_with_the_coupling_eV": 2.22, "valence_top_at": "Γ", "conduction_bottom_at": "Γ", "valence_split_off_energy_eV": 0.37, "valence_spin_splitting_meV": 0, "valence_spin_splitting_coefficient_α_eV_Å": 0, "conduction_spin_splitting_meV": 0, "conduction_spin_splitting_coefficient_α_eV_Å": 0}, "ground_state": {"method": "r²SCAN+rVV10", "program": "dft", "energy_above_hull_meV_per_atom": 0, "magnetic_order": "none"}, "notes_on_the_results": {"notes": ["Without the coupling, the valence edge at Γ has three levels within 106 meV. With it, the second pair of levels there lies 22 meV lower than the first, and the third 394 meV lower. That fits one threefold level which the crystal field has split, with a split-off energy of 371 meV, though the levels' orbitals weren't examined.", "Without the coupling, the conduction edge isn't a threefold level that lies clear of the other bands, so it gets no split-off energy."]}, "run_times": {"this_property": ["r²SCAN single point, 2 runs (7 atoms): 7 s (75 k-points) and 11 s (243 k-points) on 4 vCPUs (Intel Xeon).", "r²SCAN single point with band energies, 2 runs (7 atoms, 75 k-points): 6 s (bands at 3 k-points) and 16 s (bands at 54 k-points) on 4 vCPUs (Intel Xeon).", "r²SCAN+SOC single point with band energies (7 atoms, 75 k-points, with a search for the band edges over many further k-points): 37 s on 16 vCPUs (Intel Xeon).", "Together these used 13 vCPU-minutes."]}}